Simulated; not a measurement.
{"formula": "C10H20Cl2N2O2Si2", "space_group": "P2_1/c", "property": "Bader charges", "method": {"name": "r²SCAN+rVV10, with Bader's analysis of the density", "program": "our DFT code", "known_error": "In our tests on over 100 crystals, our DFT code's and VASP's mean charges of an element differed by 0.01 e in the median, and by about 0.3 e at most, in perchlorates, where our DFT code's match a calculation with all the electrons."}, "notes": ["Sites are numbered by element in the order of the structure's list, and are given only where an element's atoms differ by 0.05 e or more.", "A Bader charge is not an oxidation state: in a salt it's usually smaller, and in an alloy it also counts how the atoms share the space.", "Our own script averages the atoms' charges, and gives any maximum of the density on a bond between two like atoms of a non-metal or metalloid to those atoms.", "The remaining notes are on the crystal's structure and ground state.", "In a crystal of molecules, the gap in r²SCAN+rVV10 was typically 35 to 45% narrower than by G₀W₀ in our tests."], "structure": {"cell": {"a": 7.044, "b": 9.097, "c": 11.717, "beta": 102.63}, "sites": [["N", "4e", 0.007, 0.1436, 0.0406], ["H", "4e", -0.0089, 0.129, 0.5173], ["H", "4e", 0.0995, 0.695, 0.8631], ["H", "4e", 0.2028, 0.6672, 0.6146], ["H", "4e", 0.1981, 0.2118, 0.3705], ["H", "4e", 0.2908, 0.603, 0.4937], ["H", "4e", 0.3562, 0.1343, 0.9045], ["H", "4e", 0.4448, 0.1948, 0.3646], ["H", "4e", 0.4163, 0.0559, 0.5468], ["H", "4e", 0.4452, 0.7112, 0.8927], ["H", "4e", 0.4336, 0.5444, 0.8119], ["Si", "4e", 0.2648, 0.1771, 0.6907], ["C", "4e", 0.0169, 0.2082, 0.5893], ["C", "4e", 0.1604, 0.06, 0.0788], ["C", "4e", 0.1692, 0.5947, 0.538], ["C", "4e", 0.3209, 0.2301, 0.8481], ["C", "4e", 0.4714, 0.1173, 0.6271], ["O", "4e", 0.3051, 0.1118, 0.1498], ["Cl", "4e", 0.1655, 0.5582, 0.2219]], "relaxed_in": "r²SCAN+rVV10", "starting_structure": "a measured one from the Crystallography Open Database"}, "values": {"mean_charges_e": {"N": -1.31, "H": 0.05, "Si": 2.93, "C": -0.01, "O": -1.31, "Cl": -0.79}, "charges_of_unlike_sites_e": {"H1": 0.07, "H2": 0.07, "H3": 0.11, "H4": 0.04, "H5": 0.09, "H6": 0.01, "H7": 0.04, "H8": 0.03, "H9": 0.02, "H10": 0.05, "C1": -0.34, "C2": 1.5, "C3": 0.37, "C4": -0.78, "C5": -0.8}, "mean_basin_volumes_Å3": {"N": 10.7, "H": 6.6, "Si": 4.4, "C": 10.3, "O": 15.6, "Cl": 33.3}}, "ground_state": {"method": "r²SCAN+rVV10", "program": "our DFT code", "energy_above_hull_meV_per_atom": 230, "magnetic_order": "none"}, "run_times": {"this_property": ["Our DFT code, r²SCAN+rVV10 single point with Bader charges (76 atoms, 60 k-points): 41 s on 16 vCPUs (AMD EPYC)."]}}